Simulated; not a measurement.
{"formula": "KGeSb", "space_group": "R3m", "property": "spin–orbit splittings at the band edges", "method": {"name": "r²SCAN with spin–orbit coupling", "program": "dft", "known_error": "In our tests on 11 semiconductors with no atom heavier than tellurium, r²SCAN's split-off energies were typically 5% under the measured ones (in Carrier and Wei, arXiv:cond-mat/0403409), while its gaps are usually too narrow, and its spin splittings have had only one test against measurement (Sakano et al., arXiv:1205.3005)."}, "notes": ["The bands, and so the gap, were made self-consistent with spin–orbit coupling, with no atom moved.", "Coordinates of k are in the reciprocal axes of the conventional cell.", "The remaining notes are on the crystal's structure and ground state.", "Without spin–orbit coupling, a narrow gap in r²SCAN+rVV10 of a compound of Sb, Te, Hg or Tl can be too wide as well as too narrow."], "structure": {"cell": {"a": 4.121, "c": 19.283}, "sites": [["K", "3a", 0, 0, 0], ["Ge", "3a", 0, 0, 0.2064], ["Sb", "3a", 0, 0, 0.8047]], "relaxed_in": "r²SCAN+rVV10", "starting_structure": "a calculated one from the Alexandria database"}, "values": {"r²SCAN_gap_without_the_coupling_eV": 0.65, "r²SCAN_gap_with_the_coupling_eV": 0.55, "valence_top_at": "near k = (0.02, 0.02, 1.5)", "conduction_bottom_at": "near k = (0.34, 0, 0.22)", "valence_spin_splitting_meV": 83, "valence_spin_splitting_coefficient_α_eV_Å": 1.2, "conduction_spin_splitting_meV": 13}, "ground_state": {"method": "r²SCAN+rVV10", "program": "dft", "energy_above_hull_meV_per_atom": 38, "magnetic_order": "none"}, "notes_on_the_results": {"notes": ["Without the coupling, neither edge is a threefold level that lies clear of the other bands, so no split-off energy is given.", "Spins at the valence edge: the band's two branches lie 83 meV apart. The edge lies 0.064 Å⁻¹ from the zone-boundary point k = (0, 0, 1.5), where time reversal makes them meet, and 40 meV higher than the band there. Near that point they part by 2αk, with a linear coefficient α of 1.16 eV Å across [0 0 1] and next to nothing along it. The spins circle round the point at right angles to k, in Rashba's pattern. Their component along any one axis makes up at most 50% of their squared length, with each direction of k weighted by its splitting squared. Rashba's pattern makes up 100% of the spins' squared length, with the same weights.", "Spins at the conduction edge: the band's two branches lie 13 meV apart. The edge is a valley away from the k-points at which time reversal makes them meet, so it has no linear coefficient. Of such points the band comes nearest to the edge at the zone-boundary point k = (0, 0, 1.5), 42 meV higher, near which its branches part by 2αk, with α of 0.07 eV Å across [0 0 1] and next to nothing along it."]}, "run_times": {"this_property": ["r²SCAN single point, 2 runs (3 atoms): 7 s (500 k-points) and 8 s (108 k-points) on 4 vCPUs (Intel Xeon).", "r²SCAN single point with band energies, 4 runs (3 atoms, 256 k-points): from 5 s (bands at 19 k-points) to 10 s (bands at 152 k-points) on 4 vCPUs (Intel Xeon), summing to 28 s.", "r²SCAN+SOC single point with band energies (3 atoms, 196 k-points, with a search for the band edges over many further k-points): 37 s on 4 vCPUs (Intel Xeon).", "Together these used 5.3 vCPU-minutes."]}}